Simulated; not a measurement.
{"formula": "Sc2O3", "space_group": "Ia-3", "property": "point defect", "of": {"defect": "As on O's site"}, "method": {"name": "r²SCAN supercell at one k-point, searched from several starting structures in PBEsol, relaxed in VASP, given its energies by single points in our DFT code, corrected for its size, and set against HSE06's band edges, with VASP's changes of energy in a larger supercell of 160 atoms", "program": "VASP 6.6.1 for the supercells' structures, with our DFT code for their energies, our DFT code for the band edges and the permittivity, and pydefect 0.10.1 for the correction", "known_error": "This sort of defect wasn't checked systematically, but donors' levels deeper than 0.1 eV were 0.4 eV from measured ones on average, and anion vacancies' 0.6 eV; formation energies were 0.5 eV off for Schottky and Frenkel pairs, nearly all in halides, and a like calculation of neutral oxygen vacancies was 0.8 eV off; those tests had no larger supercell. All those tests but the oxygen vacancies' had VASP's energies for the supercells, and not our DFT code's. The cells weren't relaxed again in our DFT code, which would usually change the energies only slightly. A capture's relaxation and emission peak are more sensitive to that."}, "notes": ["No charge more positive than +3 was calculated, though it may reach one, so a level may be missing, and the formation energy too high. Only the nearest neighbours are listed, so longer bonds may be left out. HSE06 often makes so wide a gap too narrow, by a few tenths of an eV or, in the widest, by over 2 eV, so levels may lie further from one edge or both than is given, and one just inside the true gap may be missed. The edges' error also passes into the formation energies of charged states, and of those with a shallow or localised carrier.", "The remaining notes are on the crystal's structure and ground state.", "The gap in r²SCAN is typically 20 to 30% too narrow, by our tests."], "caution": "The crystal's structure or ground state is in some doubt; see the notes after the results.", "values": {"host_band_gap_eV": 5.7, "stable_charges": [3, 1, -1], "further_charges_may_be_stable": true, "transition_levels": [{"charges": "+3/+1", "above_valence_band_eV": 2.61, "below_conduction_band_eV": 3.08}, {"charges": "+1/-1", "above_valence_band_eV": 3.49, "below_conduction_band_eV": 2.2}], "formation_energy_with_fermi_level_at_valence_band_top_eV": {"+3": -4.13, "+2": -0.76, "+1": 1.1, "0": 4.63, "-1": 8.09}, "formation_energy_with_fermi_level_in_mid_gap_eV": 3.95, "growth_for_these_energies": {"favours_the_defect": "most", "chemical_potentials_from_elements_at_0_K_eV": {"As": 0.0, "O": -4.3}, "in_equilibrium_with": ["elemental As", "solid ScAs from the Materials Project"]}, "capture_of_a_carrier": {"charge_before": -1, "captures": "hole", "zero_phonon_line_eV": 3.46, "relaxation_energy_eV": null, "mean_phonon_energy_meV": null, "huang_rhys_factor": null, "classical_barrier_to_nonradiative_capture_eV": null, "emission_peak_if_radiative_eV": null, "emission_width_at_300_K_eV": null}}, "structure": {"cell": {"a": 9.836}, "sites": [["Sc", "8a", 0, 0, 0], ["Sc", "24d", 0.2859, 0, 0.25], ["O", "48e", 0.0955, 0.1415, 0.6312]], "relaxed_in": "r²SCAN", "starting_structure": "a measured one from the Crystallography Open Database"}, "ground_state": {"method": "r²SCAN", "program": "our DFT code", "energy_above_hull_meV_per_atom": 0, "magnetic_order": "none"}, "notes_on_the_results": {"notes": ["Charges from +3 to −1 were calculated, in a supercell of 80 atoms whose images lie 9.8 Å apart. There, at one mean-value k-point, away from Γ, VASP relaxed 38 defect structures with PBEsol, and then, with r²SCAN, the best at each charge that the defect held. A relaxation stops, often at its first step in the second functional, once it is predicted to gain under 4 meV more in the first or 8 meV in the second, and that gain is counted. One that runs out of steps may have up to 50 meV left. The size correction (after Kumagai and Oba) uses a static permittivity of 15.6.", "Aligned by the mean electrostatic potential, HSE06's valence-band top lies 0.68 eV below r²SCAN's, and its conduction-band bottom 0.57 eV above r²SCAN's, whose gap is 4.45 eV with the supercell's settings. Unless it is said below, a deep level stays put while those edges move, so its depth changes by that edge's shift.", "The formation energies and levels are from single points in our DFT code with r²SCAN, at the same k-point, on the structures that VASP relaxed: the perfect cell's and the defect's at charges of +3, +2, +1, 0 and −1. The elements' energies are our DFT code's too, as the chemical potentials are. The structures, the spins, the orbitals that decide which states count, the changes in the larger supercell and the relaxation that follows a capture are VASP's. So are r²SCAN's own gap and band edges above, and the energy by which the perfect crystal traps a carrier, which therefore compares only roughly with the energies here.", "With r²SCAN, VASP also relaxed the states that are stable or nearly so in a larger supercell, of 160 atoms whose images lie 13.9 Å apart, and corrected them likewise. That changed their energies by +0.11 eV at +3, +0.09 eV at +2, −0.06 eV at +1, −0.07 eV at 0 and −0.07 eV at −1. The results include those changes, while the structures, the relaxation that follows a capture and any other state's energy are the first cell's. Counting from the valence-band top, the first cell alone gave (+3/+1) at 2.70 eV; (+1/−1) at 3.50 eV.", "The level (+3/+1) takes more than one electron at once (negative U), and there the charge +2 lies 0.75 eV higher. The level (+1/−1) takes more than one electron at once, but there the charge 0 lies 0.03 eV higher, so near that a negative U isn't shown.", "At a charge of −1, it has 4 Sc at 2.35 to 2.61 Å and 1 O at 2.61 Å, where O had 4 Sc at 2.08 to 2.16 Å, and lies 0.5 Å off the site. At a charge of +1, it has 1 O at 1.90 Å, where O had 4 Sc at 2.08 to 2.16 Å (of which 4 Sc are now 2.38 to 3.01 Å away), and lies 0.9 Å off the site. At a charge of +3, it has 2 O at 1.84 Å, where O had 4 Sc at 2.08 to 2.16 Å (of which 4 Sc are now 2.59 to 3.66 Å away), and lies 1.7 Å off the site, and one Sc atom has moved 1.5 Å away from the defect's site.", "At a charge of −1 the defect can capture a hole from the valence-band top, which frees 3.46 eV. The energy that the atoms then give to phonons is too sensitive to the small forces that were left on the initial structure, so it isn't given, and nor is what follows from it. Any error in HSE06's gap passes into these energies. This capture is at the level (0/−1), 3.46 eV above the valence-band top and 2.23 eV below the conduction-band bottom. That isn't among the levels above, since the state at a charge of 0 misses being stable by 0.03 eV where it comes nearest. In that state, with one unpaired electron and 62% of the atoms' spin on one As and one O, it has 1 O at 2.32 Å and 4 Sc at 2.37 to 2.76 Å, where O had 4 Sc at 2.08 to 2.16 Å, and lies 0.6 Å off the site. The hole is taken from its band's edge, though by this method it first traps itself in this crystal, by 0.44 eV, which would lower the zero-phonon line by as much.", "O₂ is taken as no richer than at 1000 K and 1 bar, and all else is at 0 K. With the Fermi level less than 1.38 eV above the valence-band top its energy is below zero, so it would form until it had pushed the Fermi level back.", "The functionals r²SCAN, HSE06 and DD-RSH-CAM agree that this defect can turn positive (a donor level) or negative (an acceptor level), and that it is stable at a charge of +3, +1 and −1. A level counts here however deep it is, and needn't dope the crystal. Further charges may be stable in each. Of the levels that can be compared, (+3/+1) differs most: r²SCAN, HSE06 and DD-RSH-CAM put it 46%, 47% and 48% of the way up their gaps, and differ by 2% of the gap. These results aren't independent: each hybrid starts from r²SCAN's structures and spins and tries no other charge, and r²SCAN takes HSE06's band edges. The programs differ too, since r²SCAN's energies are our DFT code's and a hybrid's are VASP's, which can account for part of any disagreement. In r²SCAN, the two programs put this defect's levels up to 0.02 eV apart, or 0.4% of the gap.", "The remaining notes are on the crystal's structure and ground state.", "Only estimates put some other structures of this formula higher, so one may still be lower. They rest partly on a stored DFT result in ABINIT's r²SCAN, shifted by a fit to the scale of our DFT code's r²SCAN, and partly on a structure that a learned potential relaxed, and DFT didn't."]}, "run_times": {"this_property": ["Our DFT code, r²SCAN single point, 7 runs: from 9 s (40 atoms, 3×3×3 k-mesh) to 95 s (80 atoms, 1 k-point, spin-polarised, charged cell) on 4 vCPUs, summing to 6.3 min.", "Our DFT code, HSE06 single point with band energies (40 atoms, 3×3×3 k-mesh, bands at 3 k-points): 2.1 min on 16 vCPUs (AMD EPYC).", "Our DFT code, r²SCAN single point with band energies (40 atoms, 4×4×4 k-mesh, bands at 4 k-points): 6 s on 16 vCPUs (AMD EPYC).", "Our DFT code, r²SCAN DFPT Γ-point phonons, permittivity and Born charges with their ground state (40 atoms, 3×3×3 k-mesh, further k-points of its own for the field's response): 77 s on 16 vCPUs (AMD EPYC).", "pydefect, finite-size charge corrections, 44 runs: 2 to 5 s each on 4 vCPUs (AMD EPYC), summing to 1.8 min.", "Its runs, timed or not, include those on the perfect crystal, and any on an element, but not those behind its hull of competing phases."]}}